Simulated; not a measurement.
{"formula": "Mg2SnI6", "space_group": "C2/m", "property": "spin–orbit splittings at the band edges", "method": {"name": "r²SCAN with spin–orbit coupling", "program": "dft", "known_error": "In our tests on 11 semiconductors with no atom heavier than tellurium, r²SCAN's split-off energies were typically 5% under the measured ones (in Carrier and Wei, arXiv:cond-mat/0403409), while its gaps are usually too narrow, and its spin splittings have had only one test against measurement (Sakano et al., arXiv:1205.3005)."}, "notes": ["The bands, and so the gap, were made self-consistent with spin–orbit coupling, with no atom moved.", "The crystal has an inversion, which with time reversal keeps every level twofold, so no band's spins are split.", "Coordinates of k are in the reciprocal axes of the conventional cell.", "The remaining notes are on the crystal's structure and ground state.", "The gap of a halide in r²SCAN+rVV10 is typically 25 to 35% too narrow, by our tests.", "With spin–orbit coupling a gap in r²SCAN+rVV10 is usually too narrow, so it needn't be nearer the real one than the gap without."], "values": {"r²SCAN_gap_without_the_coupling_eV": 2.72, "r²SCAN_gap_with_the_coupling_eV": 2.53, "valence_top_at": "zone-boundary point k = (1, 0, 0)", "conduction_bottom_at": "zone-boundary point k = (1, 0, −0.5)", "valence_spin_splitting_meV": 0, "valence_spin_splitting_coefficient_α_eV_Å": 0, "conduction_spin_splitting_meV": 0, "conduction_spin_splitting_coefficient_α_eV_Å": 0}, "structure": {"cell": {"a": 15.878, "b": 4.24, "c": 10.16, "beta": 104.43}, "sites": [["Mg", "4i", 0.3304, 0, 0.6613], ["Sn", "2a", 0, 0, 0], ["I", "4i", 0.0379, 0, 0.3202], ["I", "4i", 0.3018, 0, 0.3657], ["I", "4i", 0.3489, 0, 0.9558]], "relaxed_in": "r²SCAN+rVV10", "starting_structure": "a calculated one from the Alexandria database"}, "ground_state": {"method": "r²SCAN+rVV10", "program": "dft", "energy_above_hull_meV_per_atom": 12, "magnetic_order": "none"}, "notes_on_the_results": {"notes": ["Without the coupling, neither edge is a threefold level that lies clear of the other bands, so no split-off energy is given."]}, "run_times": {"this_property": ["r²SCAN single point, 2 runs (9 atoms): 19 s (36 k-points) and 24 s (120 k-points) on 4 vCPUs (Intel Xeon).", "r²SCAN single point with band energies (9 atoms, 36 k-points, bands at 78 k-points): 11 s on 16 vCPUs (Intel Xeon).", "r²SCAN single point with band energies, 2 runs (9 atoms, 36 k-points): 18 s (bands at 10 k-points) and 35 s (bands at 56 k-points) on 4 vCPUs (Intel Xeon).", "r²SCAN+SOC single point with band energies (9 atoms, 36 k-points, with a search for the band edges over many further k-points): 24 s on 16 vCPUs (Intel Xeon).", "Together these used 16 vCPU-minutes."]}}